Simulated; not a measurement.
{"property": "adsorption energy", "adsorbate": "SF6", "adsorbate_name": "sulfur hexafluoride", "adsorbate_formula": "F6S", "surface": "bare Cu(111)", "series": ["Adsorption of fluorinating gases on bare Cu(111), changing the gas", "Adsorption of compounds of S on bare Cu(111), changing the ligands", "Adsorption of the compounds MF6 on bare Cu(111), changing the central atom M", "Adsorption of SF6 on the close-packed faces of bare metals, changing the metal", "Adsorption of SF6 on the metals, nitrides and oxides that meet in selective deposition, changing the surface"], "definition": "The energy of the slab with one adsorbate, less those of the relaxed clean slab and the free adsorbate, so that a negative one means binding. It has no zero-point, thermal or spin–orbit term.", "method": "Plane-wave PAW DFT, with a dipole correction and Gaussian smearing of 0.2 eV, extrapolated to none. r²SCAN+rVV10 relaxed the slabs at a cutoff of 570 eV with a shifted 2×2 mesh, and their energies are single points with a shifted 4×4 mesh. rev-vdW-DF2 and vdW-DF2 each relaxed the lowest structure and its references again, with no search of its own (so a looser form may be lower in it) and with the slab scaled to its own lattice, at 510 eV (570 for vdW-DF2). The free adsorbate is in a box, at Γ with 0.01 eV of smearing. The DFT code's cutoffs are the middle of a smooth edge, and its single points have its search for lower electronic states. The slab's runs have no spin.", "slab": "The slab was cut from the bulk crystal, with 4 atomic layers. The lowest 2 are held at the bulk's places. Its cell has 64 Cu, and one adsorbate on one side, which is 1.14 per nm².", "search": "The learned potential PET-MAD with D3 and another learned potential proposed poses from 240 starts and 48 further moves. DFT took a few steps in 10 trials, and went on to relax 4. The search was for the whole molecule, and didn't look for its reactions, whose products may lie much lower. Starts were put in contact, so a barrier may lie between the gas and a structure here.", "known_errors": "Against 16 measured energies of NH₃ and small organic molecules on Cu, Ag, Au and Pt, r²SCAN+rVV10 failed our check. It missed them by 0.22 eV on average (31% of their mean), always binding too strongly, and changes between like cases by 0.22 eV (42%). The other methods' errors in the energies were 11% in rev-vdW-DF2, 34% in vdW-DF2 and 55% in RPBE (4 cases). None of those adsorbates had F. Against the RPA on its own structures, on Cu, Ru, Mo and TiN, r²SCAN+rVV10 bound molecules more strongly by 0.42 eV on average (44%, in 38 cases), and atoms and radicals by 0.45 eV (12%, in 17). rev-vdW-DF2 did so by 21% and 13%. In 70 random cases, two searches that were at least as thorough as this one differed by over 0.05 eV in five (by up to 1.2 eV, or about 50%), and in a sixth only one of them found a minimum with the molecule whole. So a lower structure is missed in a few per cent or more. In 25 cases, 1.3 to 2 times the area moved the energy by 0.02 eV on average (1%), and 0.19 at most. On ten metallic faces two more held layers moved CO's and O's energies by 0.06 eV on average (2%), and by 0.13 at most.", "adsorption_energy_eV": {"r²SCAN+rVV10": -0.27, "rev-vdW-DF2": -0.18, "vdW-DF2": null}, "why_null": {"vdW-DF2": "It didn't keep this form in that functional. It is split into F3S (with no bond to the surface) and 3 × F (bonded to the surface's Cu). Within the adsorbate 3 S–F bonds opened."}, "agreement": "The 2 functionals agree on the sign. They span 0.09 eV, or 33% of r²SCAN+rVV10's value.", "lower_product_from_another_start": {"about": "So in r²SCAN+rVV10 the whole adsorbate is at best metastable. The barrier to this wasn't calculated and may be high, and other products may lie lower.", "binding": "It is split into F3S (with no bond to the surface) and 3 × F (bonded to the surface's Cu). Within the adsorbate 3 S–F bonds opened.", "energy_from_the_same_zero_eV": {"r²SCAN+rVV10": -2.09, "rev-vdW-DF2": -2.08, "vdW-DF2": -3.2}}, "in_r²SCAN+rVV10": {"geometry": {"about": "A bond here is a distance within 0.4 Å of the sum of two covalent radii, or 0.3 Å with H.", "binding": "No atom of it is within bonding distance of the surface, and it has no ordinary hydrogen bond.", "pair_that_comes_nearest_to_a_bond_ang": {"adsorbate F to surface Cu": 3.07}, "height_of_its_lowest_F_over_the_outermost_Cu_ang": 3.06, "its_most_changed_bonds_free_and_adsorbed_ang": {"S–F": [[1.574, 1.579], [1.574, 1.579], [1.574, 1.579], [1.574, 1.572]]}, "largest_move_in_the_slab_but_for_H_ang": {"Cu": 0.01}, "shortest_distance_to_its_periodic_images_ang": 7.85}, "parts_of_the_energy_eV": {"straining_the_slab": 0.0, "straining_the_adsorbate": 0.0, "joining_the_two_in_those_shapes": -0.27}, "rVV10's_term_within_the_whole_eV": -0.22, "bader_charges_e": {"net_on_the_adsorbate's_atoms": -0.06}, "dipole_of_the_free_adsorbate_debye": 0.0, "work_function_clean_and_covered_eV": [4.93, 4.76], "d_band_centre_of_the_clean_site_from_the_fermi_level_eV": {"Cu": -2.6}, "structure": {"about": "In Å, from the slab's nearest atom, with z along the outward normal.", "cell_ang": [[10.07, 0.0, 0.0], [-5.035, 8.721, 0.0], [0.0, 0.0, 27.0]], "adsorbate": ["S 1.25 0.73 3.98", "F 1.35 2.02 3.07", "F 2.41 1.29 4.89", "F 2.32 0.01 3.07", "F 0.19 1.46 4.89", "F 0.09 0.18 3.06", "F 1.16 -0.55 4.88"], "nearest_atoms_of_the_slab": ["Cu 0.00 0.00 0.00", "Cu 2.52 0.00 0.00", "Cu 1.26 2.18 0.00", "Cu -1.26 2.18 0.00", "Cu 1.26 -2.18 0.00", "Cu 3.78 2.18 0.00", "Cu -2.52 0.00 0.01", "Cu 2.52 4.36 0.01", "Cu 3.78 -2.18 0.01", "Cu 0.00 4.36 0.01"]}}, "as_the_other_functionals_relaxed_it": {"rev-vdW-DF2": {"lattice_longer_by_percent": 1.3, "distance_from_its_F_to_Cu_ang": 3.22}}, "orbital_levels_from_the_vacuum_eV": {"about": "An empty level within 1.2 eV of the vacuum is left out.", "r²SCAN+rVV10": {"free_adsorbate": {"highest_filled": -10.69, "lowest_empty": -2.46}}}, "runs_below": "They are those on the slab with its adsorbate, and any that ran out of memory. The references' had like inputs, and are left out with their warnings. The first steps were stopped after six on purpose, which the DFT code can call a failure.", "run_times": ["relaxations with a learned potential, and not DFT (71 atoms): 10 s on one shared H100.", "search for poses with the learned potential PET-MAD-S 1.6.0 and D3 (71 atoms): 1,098 s on 16 vCPUs (AMD EPYC).", "r²SCAN+rVV10 first steps from several poses in the DFT code, 3 runs (71 atoms): 465 to 992 s each on 8 vCPUs (AMD EPYC).", "r²SCAN+rVV10 relaxation, 4 runs (71 atoms): 73 to 124 s each on 8 vCPUs (AMD EPYC).", "r²SCAN+rVV10 single point, 4 runs (71 atoms): 276 to 357 s each on 16 vCPUs (AMD EPYC, Intel Xeon).", "rev-vdW-DF2 relaxation, 2 runs (71 atoms): 145 to 391 s each on 8 vCPUs (AMD EPYC).", "rev-vdW-DF2 single point, 2 runs (71 atoms): 81 to 82 s each on 16 vCPUs (AMD EPYC).", "vdW-DF2 relaxation, 2 runs (71 atoms): 212 to 512 s each on 8 vCPUs (AMD EPYC).", "vdW-DF2 single point, 2 runs (71 atoms): 90 to 105 s each on 16 vCPUs (AMD EPYC)."]}